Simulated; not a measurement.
{"formula": "MgZn2O3", "space_group": "Imm2", "property": "point defect", "of": {"defect": "interstitial H"}, "method": {"name": "HSE06 supercell at one k-point, with the atoms held where r²SCAN left them after a search in PBEsol, and corrected for its size", "program": "VASP 6.6.1, with our DFT code for the band gap and the permittivities, and pydefect 0.10.1 for the correction", "known_error": "Hydrogen's levels were 0.09 eV from measured ones on average in eight semiconductors, though in wide gaps it came out deep where a shallow state is also seen."}, "notes": ["Charges from +1 to −1 were calculated, in a supercell of 54 atoms whose images lie 9.6 Å apart. There, at one mean-value k-point, away from Γ, VASP relaxed 13 defect structures with PBEsol, and then, with r²SCAN, the best at each charge that the defect held. A relaxation stops, often at its first step in the second functional, once it is predicted to gain under 4 meV more in the first or 8 meV in the second, and that gain is counted. One that runs out of steps may have up to 50 meV left. The size correction (after Kumagai and Oba) uses a static permittivity of 7.5 to 7.8 by axis.", "Only its likeliest places were calculated, so a lower one may have been missed. Only the nearest neighbours are listed, so longer bonds may be left out.", "The remaining notes are on the crystal's structure and ground state.", "The gap of an oxide of Zn, Cd, In or tetravalent Sn in r²SCAN is often half the real one."], "caution": "Some of these results are doubtful; see the notes after them.", "values": {"host_band_gap_eV": 3.21, "stable_charges": [1, 0], "transition_levels": [{"charges": "+1/0", "above_valence_band_eV": 3.14, "below_conduction_band_eV": 0.06, "kind": "shallow donor"}]}, "structure": {"cell": {"a": 3.231, "b": 9.662, "c": 4.536}, "sites": [["Mg", "2a", 0, 0, 0], ["Zn", "4d", 0, 0.3333, 0.9961], ["O", "2b", 0, 0.5, 0.7443], ["O", "4d", 0, 0.1656, 0.7481]], "relaxed_in": "r²SCAN", "starting_structure": "a calculated one from the Alexandria database"}, "ground_state": {"method": "r²SCAN", "program": "our DFT code", "energy_above_hull_meV_per_atom": 47, "magnetic_order": "none"}, "notes_on_the_results": {"notes": ["VASP then ran HSE06 on three of the defect's structures and on the perfect cell, with the atoms held. Those are the states that were stable in r²SCAN or might become so, and the hybrid hasn't tested any other charge. The valence-band top is the perfect cell's highest level, moved by r²SCAN's step from its k-point to the true top, and the gap of 3.2 eV is HSE06's by our DFT code.", "As the Fermi level rises through the gap, the defect's charge goes from +1 to 0. (+1/0) is shallow: no deeper state of its electron was found, and a hydrogen-like model with a calculated band mass of 0.27 free-electron masses binds it by roughly 0.064 eV. No negative state was found to be stable in the gap (though the crossing (+1/−1) lies only 0.24 eV inside the conduction band).", "Counting from the valence-band top, the study from r²SCAN's energies, in the same gap, has (+1/0) shallow, about 0.064 eV from the conduction-band bottom by a hydrogen-like model.", "At a charge of +1, it has 1 O at 0.98 Å.", "In HSE06 some of the charge is in a band at a charge of 0, so that state is left out.", "These further numbers aren't settled. A state at a charge of 0 isn't counted, since some of the charge is in a band. If it is counted, then by HSE06's own states, at +1, 0 and −1, (+1/0) lies 0.40 eV inside the conduction band. The energy of so spread an electron depends on the cell. At its one k-point, the perfect crystal's lowest empty level lies 0.97 eV above the conduction-band bottom, and the electron gains up to 0.21 eV by exchange with itself.", "A shallow level's depth isn't the hybrid's own, since the model takes its mass and permittivity from the study in r²SCAN. HSE06 often makes so wide a gap too narrow, by a few tenths of an eV or, in the widest, by over 2 eV, so levels may lie further from one edge or both than is given, and one just inside the true gap may be missed."]}, "run_times": {"this_property": ["Our DFT code, r²SCAN single point (6 atoms, 128 k-points): 6 s on 4 vCPUs (AMD EPYC).", "Our DFT code, HSE06 single point with band energies (6 atoms, 135 k-points, bands at 1 k-point): 20 s on 16 vCPUs (AMD EPYC).", "Our DFT code, r²SCAN single point with band energies (6 atoms, 243 k-points, bands at 4 k-points): 9 s on 4 vCPUs (AMD EPYC).", "Our DFT code, r²SCAN DFPT Γ-point phonons, permittivity and Born charges with their ground state (6 atoms, 192 k-points, further k-points of its own for the field's response): 48 s on 4 vCPUs (Intel Xeon 6975P-C).", "pydefect, finite-size charge corrections, 15 runs: 2 to 3 s each on 4 vCPUs, summing to 38 s.", "Its runs, timed or not, include those on the perfect crystal, and the semilocal search for the defect's structures."]}}